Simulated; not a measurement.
{"title": "Co-reactant's ligand exchange, on hydroxylated wurtzite ZnO(0001), with 5.6 bridging OH per nm²: first InMe₂(dmp) binds at O–H and loses Me as CH₄; and in this step H₂O replaces the grafted group's Me with OH, releasing CH₄", "sort": "co-reactant's ligand exchange", "process": "Steps of this sort occur in a co-reactant's half-cycle of atomic layer deposition. These molecules and this surface are one of many combinations that were calculated for comparison, and need not be a working process.", "equation": "O–InMe(dmp)* + H₂O → O–In(OH)(dmp)* + CH₄", "notation": "A star marks what is bound to the surface. The atoms before a grafted atom count the surface's hydrogens that its ligands have taken, and it may be bonded to more. Me is methyl and dmp is 3-dimethylaminopropyl.", "surface": "hydroxylated wurtzite ZnO(0001), with 5.6 bridging OH per nm², carrying the product of O–H* + InMe₂(dmp) → O–InMe(dmp)* + CH₄. As first prepared, its In atom was bonded to one O and one OH of the face's own", "molecules": ["InMe₂(dmp), (3-dimethylaminopropyl)dimethylindium (DADI)", "H₂O, water", "CH₄, methane"], "series": [{"series": "on several surfaces: first InMe₂(dmp) binds at X–H and loses Me as CH₄; and in this step H₂O replaces the grafted group's Me with OH, releasing CH₄", "what_changes": "the surface", "here": "hydroxylated wurtzite ZnO(0001), with 5.6 bridging OH per nm²"}, {"series": "on hydroxylated wurtzite ZnO(0001), with 5.6 bridging OH per nm²: first a precursor of In binds at O–H and loses Me as CH₄; and in this step H₂O replaces the grafted group's Me with OH, releasing CH₄", "what_changes": "the rest of the precursor", "here": "InMe₂(dmp)"}], "method": {"slab": "The slab was cut from the bulk crystal, with 4 bilayers, of which the lowest 2 are held. It has one OH for every two top Zn, at places that were sought with the learned potential PET-MAD and ranked in r²SCAN+rVV10. Its back has H on half of the O, which fills its bands. The cell has r²SCAN+rVV10's own lattice constants. The slab is undoped, so the field of the crystal's spontaneous polarisation isn't screened by carriers. For this record DFT relaxed all but the 54 held atoms of the slab's 136 (InZn₄₈C₆H₂₆NO₅₄), in a periodic cell of 11.17 by 11.17 Å at 120° (1.08 nm²) that is 30 Å high.", "dft": "Plane-wave PAW DFT in our DFT code, with a cutoff of 540 eV (around which the plane waves fade out), the Γ point alone, Gaussian smearing of 0.01 eV and a dipole correction. Each gas is one molecule in a box, at the same cutoff. Structures were converged on r²SCAN+rVV10's own forces, to 0.03 eV/Å unless a doubt says otherwise, by our optimiser, in which a learned potential only chooses the next point. Each energy is then a single point with a search for lower electronic states, magnetic ones included. The values in HSE06-D3(BJ), rev-vdW-DF2, RPBE and ωB97M-V are such single points on r²SCAN+rVV10's structures, and not those methods' own minima or saddles. RPBE has no dispersion term, so can put a state that dispersion binds, as it does a large adsorbed molecule, far too high.", "search": "Paths were searched with the potential PET-MAD (PET-MAD-S 1.6, learned from r²SCAN without spin), with D3(BJ) added. From 3 choices of reacting atoms it relaxed 221 poses with the bonds half made, tried to climb from 32 of them to saddles, and drove the bonds from 20 other starts, and found 44 paths, repeats included. The choices were of these sorts: at the grafted In, with the molecule's hydrogen going straight to the Me; at the grafted In, with the molecule's proton passed on by an OH bonded to three Zn; at the grafted In, with the molecule's proton passed on by an OH bonded to one In and one Zn. A second learned potential made 174 further searches for saddles and relaxed 200 poses of the adsorbed gas. 7 of the lowest paths were then tried in DFT. The record gives one that runs downhill from the gas if there is one, and otherwise the lowest, preferring those without side reactions. Each saddle has a negative curvature in DFT, and was followed down on both sides. A lower path, or another reaction altogether, may exist. Any barrier between the gas and the path's start wasn't searched for in DFT.", "zero_point_terms": "They are harmonic, from the vibrations of 14 atoms at and around the reacting bonds, with all the others held. Each is for r²SCAN+rVV10's own states, and needn't suit a method whose value is between others.", "warnings": "The optimiser's points go through the program's interface for dynamics, which can warn of a trajectory's energy whenever the search jumps to an unrelated structure. A real change of electronic state at a given structure shows against its single point, and is then listed as a doubt."}, "known_errors": ["This sort of step missed our check against measurements. Against 4 measured apparent activation energies, of silanes with silica's OH and of water with Al–CH₃, with zero-point terms added, r²SCAN+rVV10 was off by 0.27 eV on average (31% of their mean size), and too low in 2. On the same structures the error was 0.26 eV (30%) in HSE06-D3(BJ), 0.28 eV (33%) in rev-vdW-DF2, 0.48 eV (56%) in RPBE. Of 5 differences over 0.3 eV between those cases, r²SCAN+rVV10 had the right sign in 3, and was off by 0.45 eV (55%) on average. One reference was measured in supercritical CO₂, and one is our slope through two measured rates. No barrier of a metal precursor, or on a nitride, was checked. As a rough test of energies, one molecule's ligand exchanges in r²SCAN+rVV10 released this share of a whole cycle's measured heat, which includes the film's condensation: 72% for Al₂O₃.", "In 97 random steps of this kind, searched with one potential, a second search with twice the tries found a path more than 0.1 eV lower, or one with no barrier, in 16, where barriers averaged 0.9 eV. Three slower ones hadn't ended, and neither search can find a mechanism that wasn't among its routes.", "On our structures, mostly of non-metals, VASP's single points repeated 133 of r²SCAN+rVV10's barriers to 0.008 eV on average (1% of their mean size), and 159 reaction energies to 0.012 eV (1%). A finer k-mesh moved such values by under 0.01 eV on average (under 1%), and by 0.17 eV at most.", "Energies are electronic ones, extrapolated to no smearing, with no zero-point, thermal or entropy terms and no spin–orbit coupling. They hold for this slab and coverage, and the slab's size wasn't varied for this case."], "doubts": ["Some of these results are doubtful; see the notes after them."], "reacting_bonds": {"site_and_mechanism": "at the grafted In, with the molecule's hydrogen going straight to the Me", "bonds_to_form": ["H138–C115", "In114–O137"], "bonds_to_break": ["O137–H138", "In114–C115"]}, "outcome": "One saddle was found on the path.", "values": [{"quantity": "barrier", "definition": "The energy of the saddle less that of the adsorbed complex. The path itself starts 0.31 eV above the latter, and no barrier between those two was calculated.", "eV": {"r²SCAN+rVV10": 1.16, "HSE06-D3(BJ)": 1.33, "rev-vdW-DF2": 1.19, "RPBE": 1.16, "ωB97M-V": 1.35}, "agreement": "The slab's 4 methods with dispersion span 0.19 eV, or 16% of r²SCAN+rVV10's value.", "zero_point_term_to_add_eV": {"r²SCAN+rVV10": -0.14}}, {"quantity": "saddle's energy from the gas", "definition": "The energy of the saddle less that of the reactants apart. It's negative where the saddle lies below the gas's level.", "eV": {"r²SCAN+rVV10": 0.12, "HSE06-D3(BJ)": 0.35, "rev-vdW-DF2": 0.28, "RPBE": 0.8, "ωB97M-V": 0.38}, "agreement": "The slab's 4 methods with dispersion agree on the sign, and span 0.26 eV, or 217% of r²SCAN+rVV10's value. RPBE, without dispersion, has the same sign as r²SCAN+rVV10.", "zero_point_term_to_add_eV": {"r²SCAN+rVV10": -0.03}}, {"quantity": "reverse barrier", "definition": "The energy of the saddle less that of the path's end.", "eV": {"r²SCAN+rVV10": 1.27, "HSE06-D3(BJ)": 1.28, "rev-vdW-DF2": 1.26, "RPBE": 1.39, "ωB97M-V": 1.37}, "agreement": "The slab's 4 methods with dispersion span 0.11 eV, or 9% of r²SCAN+rVV10's value.", "zero_point_term_to_add_eV": {"r²SCAN+rVV10": -0.11}}, {"quantity": "adsorption energy", "definition": "The energy of the adsorbed complex less that of the reactants apart. It's negative where the gas binds. The value includes a change of the surface's own, in which Zn96–O104 parted. Only places near the reacting sites were searched.", "eV": {"r²SCAN+rVV10": -1.05, "HSE06-D3(BJ)": -0.97, "rev-vdW-DF2": -0.91, "RPBE": -0.36, "ωB97M-V": -0.97}, "agreement": "The slab's 4 methods with dispersion agree on the sign, and span 0.14 eV, or 13% of r²SCAN+rVV10's value. RPBE, without dispersion, has the same sign as r²SCAN+rVV10.", "zero_point_term_to_add_eV": {"r²SCAN+rVV10": 0.11}}, {"quantity": "reaction energy", "definition": "The energy of the products apart less that of the reactants apart. It's negative where the step releases energy. The surface after was relaxed from this path's end, and may not be in its lowest form.", "eV": {"r²SCAN+rVV10": -0.94, "HSE06-D3(BJ)": -0.73, "rev-vdW-DF2": -0.82, "RPBE": -0.74, "ωB97M-V": -0.78}, "agreement": "The slab's 4 methods with dispersion agree on the sign, and span 0.21 eV, or 22% of r²SCAN+rVV10's value. RPBE, without dispersion, has the same sign as r²SCAN+rVV10.", "zero_point_term_to_add_eV": {"r²SCAN+rVV10": 0.05}}, {"quantity": "reaction energy before anything leaves", "definition": "The energy of the path's end less that of the reactants apart.", "eV": {"r²SCAN+rVV10": -1.15, "HSE06-D3(BJ)": -0.93, "rev-vdW-DF2": -0.98, "RPBE": -0.59, "ωB97M-V": -0.99}, "agreement": "The slab's 4 methods with dispersion agree on the sign, and span 0.22 eV, or 19% of r²SCAN+rVV10's value. RPBE, without dispersion, has the same sign as r²SCAN+rVV10.", "zero_point_term_to_add_eV": {"r²SCAN+rVV10": 0.08}}, {"quantity": "desorption energy of what leaves", "definition": "The energy of the products apart less that of the path's end. It includes the surface's relaxation afterwards, and no barrier to it was searched for.", "eV": {"r²SCAN+rVV10": 0.21, "HSE06-D3(BJ)": 0.2, "rev-vdW-DF2": 0.16, "RPBE": -0.15, "ωB97M-V": 0.21}, "agreement": "The slab's 4 methods with dispersion agree on the sign, and span 0.05 eV, or 24% of r²SCAN+rVV10's value. RPBE, without dispersion, has the opposite sign to r²SCAN+rVV10.", "zero_point_term_to_add_eV": {"r²SCAN+rVV10": -0.03}}], "rate_constants": {"about": "log₁₀ of rates in s⁻¹ over one saddle at one site, by harmonic transition-state theory. Each takes its method's energies, and r²SCAN+rVV10's quantum vibrations of the atoms that the zero-point terms cover, with those under 50 cm⁻¹ raised to that. The spread is that of the methods with dispersion. It isn't the whole error, since tunnelling, other paths, anharmonic motion and the other atoms' entropy are left out. None is given where a barrier is too low for the theory, or from a molecule that the method binds by under 3kT. They haven't been checked against measurements, and aren't rates of growth or etching.", "tables": [{"of": "From the gas over the saddle. It's for a free site and an ideal gas at 1 Torr, and holds while adsorbed molecules mostly desorb again. None is given where they would mostly fill the site.", "rates": [{"celsius": 200, "log10_per_second": {"r²SCAN+rVV10": 1.4, "HSE06-D3(BJ)": -1.2, "rev-vdW-DF2": -0.4, "RPBE": -5.9, "ωB97M-V": -1.4}, "spread_in_decades": 2.8}, {"celsius": 300, "log10_per_second": {"r²SCAN+rVV10": 1.5, "HSE06-D3(BJ)": -0.6, "rev-vdW-DF2": 0.1, "RPBE": -4.5, "ωB97M-V": -0.8}, "spread_in_decades": 2.3}, {"celsius": 400, "log10_per_second": {"r²SCAN+rVV10": 1.6, "HSE06-D3(BJ)": -0.2, "rev-vdW-DF2": 0.4, "RPBE": -3.5, "ωB97M-V": -0.3}, "spread_in_decades": 1.9}]}, {"of": "From the adsorbed complex over the saddle. The molecule can desorb instead, so this doesn't rank gases by how readily they react.", "rates": [{"celsius": 100, "log10_per_second": {"r²SCAN+rVV10": -0.7, "HSE06-D3(BJ)": -2.9, "rev-vdW-DF2": -1.1, "RPBE": -0.6, "ωB97M-V": -3.2}, "spread_in_decades": 2.5}, {"celsius": 200, "log10_per_second": {"r²SCAN+rVV10": 2.3, "HSE06-D3(BJ)": 0.6, "rev-vdW-DF2": 2.0, "RPBE": 2.4, "ωB97M-V": 0.3}, "spread_in_decades": 2.0}, {"celsius": 300, "log10_per_second": {"r²SCAN+rVV10": 4.3, "HSE06-D3(BJ)": 2.9, "rev-vdW-DF2": 4.1, "RPBE": 4.4, "ωB97M-V": 2.7}, "spread_in_decades": 1.6}, {"celsius": 400, "log10_per_second": {"r²SCAN+rVV10": 5.7, "HSE06-D3(BJ)": 4.5, "rev-vdW-DF2": 5.5, "RPBE": 5.8, "ωB97M-V": 4.3}, "spread_in_decades": 1.4}]}, {"of": "Backwards from the path's end over the saddle. The molecule can desorb instead, so this doesn't rank gases by how readily they react.", "rates": [{"celsius": 100, "log10_per_second": {"r²SCAN+rVV10": -4.2, "HSE06-D3(BJ)": -4.4, "rev-vdW-DF2": -4.1, "RPBE": null, "ωB97M-V": -5.6}, "spread_in_decades": 1.5}, {"celsius": 200, "log10_per_second": {"r²SCAN+rVV10": -1.0, "HSE06-D3(BJ)": -1.1, "rev-vdW-DF2": -0.9, "RPBE": null, "ωB97M-V": -2.1}, "spread_in_decades": 1.2}, {"celsius": 300, "log10_per_second": {"r²SCAN+rVV10": 1.1, "HSE06-D3(BJ)": 1.0, "rev-vdW-DF2": null, "RPBE": null, "ωB97M-V": 0.2}}, {"celsius": 400, "log10_per_second": {"r²SCAN+rVV10": 2.6, "HSE06-D3(BJ)": null, "rev-vdW-DF2": null, "RPBE": null, "ωB97M-V": 1.8}}]}]}, "notes": ["A separate search over sites and conformers found no product of this equation alone that lies more than 0.05 eV below this path's.", "The first path began above the adsorbed complex, and had its top at +0.40 eV from the reactants apart in r²SCAN+rVV10. So the potential also drove the step's bonds from that complex, and DFT tried the lowest of those paths. This record gives the second path. The first's last energy is -0.54 eV."], "states": {"about": "All of these are r²SCAN+rVV10's, unless a key names another method. An atom's number is its place in the cell, and a bonded neighbour is any atom within about 1.3 times the sum of the covalent radii, which at a saddle can be a mere contact. Energies count from the surface before the step, with any arriving gas far away. An imaginary wavenumber is from DFT's curvature along a direction that the optimiser's model gave, so its size is a lower limit. Stiff vibrations are the harmonic ones above 1300 cm⁻¹, of the atoms around the reacting bonds alone. A slab's gap and edges are those of the whole thin slab at its k-points, surface states and underside included, so they aren't the material's own. Where a molecule has no bound empty level, its LUMO is a state of its box. The dipole is the whole cell's, and is positive where its positive end is on top.", "in_order": [{"state": "the surface before the step", "is": "a minimum", "lengths_Å": {"In114–C115": 2.17}, "bonded_neighbours_Å": {"In114": "O103 2.13, O106 2.16, C115 2.17, C119 2.19", "C115": "H117 1.09, H116 1.09, H118 1.09, In114 2.17"}, "bader_charges_e": {"In114": 1.46, "C115": -0.36}, "gap_eV": {"r²SCAN+rVV10": 1.64, "HSE06-D3(BJ)": 2.81}, "band_edges_from_the_vacuum_eV": {"r²SCAN+rVV10": {"highest_filled": -5.14, "lowest_empty": -3.5}, "HSE06-D3(BJ)": {"highest_filled": -5.88, "lowest_empty": -3.07}}, "dipole_e_Å": -0.2}, {"state": "the arriving gas", "is": "a molecule of H₂O", "lengths_Å": {"O137–H138": 0.96}, "stiff_vibrations_per_cm": [1642, 3811, 3913], "bonded_neighbours_Å": {"O137": "H138 0.96, H139 0.96", "H138": "O137 0.96"}, "bader_charges_e": {"O137": -1.13, "H138": 0.57}, "homo_lumo_gap_eV": {"r²SCAN+rVV10": 7.22, "HSE06-D3(BJ)": 7.97}}, {"state": "the adsorbed complex", "is": "a minimum off the path, the lowest that was found with the gas whole, which may lie at another site", "energy_eV": -1.05, "lengths_Å": {"O137–H138": 1.03, "O137–Zn96": 2.04, "H138–O104": 1.5}, "bonded_neighbours_Å": {"Zn96": "O79 1.96, O89 1.97, O84 1.98, O137 2.04", "O104": "H109 0.96, Zn98 1.96", "O137": "H139 0.98, H138 1.03, Zn96 2.04", "H138": "O137 1.03"}, "bader_charges_e": {"Zn96": 1.3, "O104": -1.25, "O137": -1.27, "H138": 0.65, "sum over the atoms from the gas": 0.0}, "gap_eV": {"r²SCAN+rVV10": 1.66, "HSE06-D3(BJ)": 2.79}, "dipole_e_Å": -0.24, "other_bonds_since_the_reactants": "Zn96–O137 and Zn99–O105 formed, and Zn93–O104 and Zn96–O104 parted"}, {"state": "the path's start", "is": "a minimum", "energy_eV": -0.74, "lengths_Å": {"H138–C115": 2.34, "In114–O137": 3.41, "O137–H138": 0.96, "In114–C115": 2.19}, "other_bonds_since_the_reactants": "Zn96–O137 formed"}, {"state": "the saddle", "is": "a saddle", "energy_eV": 0.12, "lengths_Å": {"H138–C115": 1.36, "In114–O137": 3.06, "O137–H138": 1.3, "In114–C115": 2.41}, "angles_deg": {"O137–H138–C115": 168, "In114–C115–H138": 69, "H138–O137–In114": 44, "C115–In114–O137": 56}, "imaginary_wavenumber_per_cm": 1113, "bonded_neighbours_Å": {"In114": "O103 2.05, O106 2.10, C119 2.18, C115 2.41", "C115": "H117 1.09, H116 1.10, H118 1.10, H138 1.36, In114 2.41", "O137": "H139 0.97, Zn96 2.03", "H138": "C115 1.36"}, "bader_charges_e": {"In114": 1.57, "C115": -0.43, "O137": -1.22, "H138": 0.43}, "gap_eV": {"r²SCAN+rVV10": 1.64, "HSE06-D3(BJ)": 2.92}, "dipole_e_Å": -0.01, "other_bonds_since_the_reactants": "Zn96–O137 formed, and Zn96–O104 parted"}, {"state": "the path's end", "is": "a minimum", "energy_eV": -1.15, "lengths_Å": {"H138–C115": 1.09, "In114–O137": 2.11, "O137–H138": 3.24, "In114–C115": 3.65}, "bonded_neighbours_Å": {"In114": "O103 2.07, O137 2.11, O106 2.11, C119 2.18", "C115": "H138 1.09, H118 1.09, H117 1.09, H116 1.09", "O137": "H139 0.96, In114 2.11, Zn97 2.23", "H138": "C115 1.09"}, "bader_charges_e": {"In114": 1.61, "C115": -0.02, "O137": -1.22, "H138": 0.0}, "gap_eV": {"r²SCAN+rVV10": 1.64, "HSE06-D3(BJ)": 2.89}, "dipole_e_Å": -0.04, "other_bonds_since_the_reactants": "Zn97–O137 formed"}, {"state": "the surface after the step", "is": "a minimum", "lengths_Å": {"In114–O137": 2.11}, "stiff_vibrations_per_cm": [1434, 3053, 3093, 3114, 3789], "bonded_neighbours_Å": {"In114": "O103 2.06, O137 2.11, O106 2.12, C119 2.18", "O137": "H139 0.96, In114 2.11, Zn97 2.24"}, "bader_charges_e": {"In114": 1.6, "O137": -1.22}, "gap_eV": {"r²SCAN+rVV10": 1.64, "HSE06-D3(BJ)": 2.89}, "band_edges_from_the_vacuum_eV": {"r²SCAN+rVV10": {"highest_filled": -4.86, "lowest_empty": -3.22}, "HSE06-D3(BJ)": {"highest_filled": -5.67, "lowest_empty": -2.78}}, "dipole_e_Å": -0.03, "other_bonds_since_the_reactants": "Zn97–O137 formed"}, {"state": "the leaving gas", "is": "a molecule of CH₄", "lengths_Å": {"H138–C115": 1.09}, "bonded_neighbours_Å": {"C115": "H117 1.09, H138 1.09, H118 1.09, H116 1.09", "H138": "C115 1.09"}, "bader_charges_e": {"C115": 0.02, "H138": -0.01}, "homo_lumo_gap_eV": {"r²SCAN+rVV10": 9.74, "HSE06-D3(BJ)": 10.18}}]}, "structures": {"about": "Positions in Å of the reacting groups and the atoms that hold them, with the vacuum along +z. The slab is periodic in its plane, so two bonded atoms may be printed a cell apart. The minima and saddles are r²SCAN+rVV10's.", "the path's start": "Zn96 -4.78 7.83 15.56; Zn97 -1.84 9.56 15.36; O103 -0.28 9.43 16.66; O106 -1.57 6.57 17.33; In114 -0.57 8.25 18.37; C115 -2.07 9.17 19.66; H116 -1.55 9.64 20.50; H117 -2.75 8.43 20.08; H118 -2.66 9.96 19.19; C119 1.38 7.43 18.97; O137 -3.84 7.87 17.49; H138 -3.48 8.68 17.86; H139 -3.09 7.22 17.55", "the saddle": "Zn96 -4.68 7.95 15.55; Zn97 -1.86 9.52 15.36; O103 -0.33 9.34 16.67; O106 -1.49 6.25 17.36; In114 -0.68 8.01 18.18; C115 -2.45 9.12 19.39; H116 -1.67 9.86 19.56; H117 -2.51 8.46 20.26; H118 -3.38 9.71 19.39; C119 1.16 7.60 19.27; O137 -3.61 8.05 17.27; H138 -2.92 8.58 18.24; H139 -3.61 7.13 17.54", "the path's end": "Zn96 -4.80 7.84 15.34; Zn97 -1.88 9.55 15.58; O103 0.02 9.50 16.63; O106 -1.38 6.39 17.33; In114 -0.62 8.21 18.10; C115 -1.01 11.47 19.69; H116 -0.63 11.02 18.77; H117 -0.19 11.91 20.25; H118 -1.75 12.23 19.43; C119 1.13 7.81 19.33; O137 -2.49 9.08 17.68; H138 -1.49 10.70 20.30; H139 -3.20 8.44 17.76"}, "notes_on_the_results": {"doubts": ["The search met a form of the surface 0.51 eV below the one that it began from, and energies count from the lower. A state that doesn't share that form may be too high by about as much.", "By the adsorbed complex, Zn99–O105 formed too. The equation doesn't show that, and the energies include it."]}, "run_times": ["search for the lowest product with the learned potential PET-MAD and D3(BJ), 2 runs (139 to 141 atoms): 849 to 928 s each on 16 vCPUs (AMD EPYC).", "first guesses at the step's saddles with the learned potential PET-MAD and D3(BJ), 2 runs (139 to 141 atoms): 547 to 778 s each on 16 vCPUs (AMD EPYC, Intel Xeon).", "relaxations with a learned potential, and not DFT, 3 runs (134 to 139 atoms): 30 to 72 s each on one shared H100.", "checks of the proposed structures with the learned potential PET-MAD and D3(BJ), 3 runs (139 to 141 atoms): 77 to 314 s each on 8 vCPUs (AMD EPYC).", "r²SCAN+rVV10 relaxation in our DFT code, with the learned potential PET-MAD choosing the steps, 22 runs (114 to 139 atoms): 33 to 229 s each on 16 vCPUs (AMD EPYC, AMD EPYC 9755, Intel Xeon).", "r²SCAN+rVV10 single point in our DFT code, with a search for lower electronic states, 34 runs (114 to 139 atoms): 41 to 216 s each on 16 vCPUs (AMD EPYC, AMD EPYC 9755, Intel Xeon, Intel Xeon 6975P-C).", "r²SCAN+rVV10 relaxation of a molecule in our DFT code, with the learned potential PET-MAD choosing the steps, 6 runs (3 to 27 atoms): 12 to 97 s each on 8 vCPUs (AMD EPYC, AMD EPYC 9755, Intel Xeon).", "r²SCAN+rVV10 single point of a molecule in our DFT code, with a search for lower electronic states, 6 runs (3 to 27 atoms): 15 to 103 s each on 8 vCPUs (AMD EPYC, AMD EPYC 9755, Intel Xeon).", "relaxations with the learned potential PET-MAD and D3(BJ), 2 runs (134 to 136 atoms): 116 to 141 s each on 16 vCPUs (AMD EPYC, Intel Xeon).", "search for the step's paths with the learned potential PET-MAD and D3(BJ) (139 atoms): 5,327 s on 16 vCPUs (AMD EPYC).", "searches for saddles and their ends with a learned potential, and not DFT, 3 runs (139 atoms): 24 to 610 s each on one shared H100.", "turning groups about their bonds, with no energies: 4 s on 4 vCPUs (AMD EPYC).", "r²SCAN+rVV10 search for saddles and their ends in our DFT code, with the learned potential PET-MAD choosing the steps, 2 runs (139 atoms): 1,040 to 2,628 s each on 16 vCPUs (AMD EPYC 9755, Intel Xeon).", "rev-vdW-DF2 single point in our DFT code, with a search for lower electronic states, 3 runs (134 to 136 atoms): 46 to 96 s each on 16 vCPUs (AMD EPYC, AMD EPYC 9755, Intel Xeon).", "RPBE single point in our DFT code, with a search for lower electronic states, 3 runs (134 to 136 atoms): 61 to 71 s each on 16 vCPUs (AMD EPYC 9755, Intel Xeon).", "HSE06-D3(BJ) single point in our DFT code, with a search for lower electronic states, 2 runs (134 to 136 atoms): 18 to 21 s each on one H100.", "ωB97M-V single point in our DFT code, with a search for lower electronic states, 2 runs (134 to 136 atoms): 28 to 32 s each on one H100.", "rev-vdW-DF2 single point of a molecule in our DFT code, with a search for lower electronic states, 3 runs (3 to 5 atoms): 11 to 27 s each on 8 vCPUs (AMD EPYC, AMD EPYC 9755, AMD EPYC 9845).", "RPBE single point of a molecule in our DFT code, with a search for lower electronic states, 3 runs (3 to 5 atoms): 6 to 12 s each on 8 vCPUs (AMD EPYC, AMD EPYC 9755).", "HSE06-D3(BJ) single point of a molecule in our DFT code, with a search for lower electronic states, 3 runs (3 to 5 atoms): 12 to 24 s each on 8 vCPUs (AMD EPYC, AMD EPYC 9755).", "ωB97M-V single point of a molecule in our DFT code, with a search for lower electronic states, 3 runs (3 to 5 atoms): 34 to 85 s each on 8 vCPUs (AMD EPYC, AMD EPYC 9755).", "HSE06-D3(BJ) single point in our DFT code, with a search for lower electronic states (136 atoms): 224 s on 16 vCPUs (AMD EPYC).", "ωB97M-V single point in our DFT code, with a search for lower electronic states (136 atoms): 1,010 s on 16 vCPUs (Intel Xeon).", "rev-vdW-DF2 single points on 6 structures in our DFT code, with a search for lower electronic states (139 atoms): 302 s on 16 vCPUs (AMD EPYC).", "RPBE single points on 6 structures in our DFT code, with a search for lower electronic states (139 atoms): 485 s on 16 vCPUs (Intel Xeon).", "HSE06-D3(BJ) single points on 6 structures in our DFT code, with a search for lower electronic states (139 atoms): 3,257 s on 16 vCPUs (Intel Xeon).", "ωB97M-V single points on 6 structures in our DFT code, with a search for lower electronic states (139 atoms): 3,886 s on 16 vCPUs (AMD EPYC).", "r²SCAN+rVV10 force constants by finite differences in our DFT code, 12 runs (134 to 139 atoms): 782 to 2,750 s each on 16 vCPUs (AMD EPYC, AMD EPYC 9755, Intel Xeon).", "r²SCAN+rVV10 force constants by finite differences in our DFT code, 3 runs (3 to 5 atoms): 35 to 130 s each on 8 vCPUs (AMD EPYC, AMD EPYC 9755).", "search for paths from the adsorbed complex with the learned potential PET-MAD and D3(BJ) (139 atoms): 4,216 s on 8 vCPUs (AMD EPYC 9755).", "r²SCAN+rVV10 search for a saddle in our DFT code, with the learned potential PET-MAD choosing the steps (139 atoms): 219 s on 16 vCPUs (AMD EPYC 9755).", "rev-vdW-DF2 single points on 4 structures in our DFT code, with a search for lower electronic states (139 atoms): 352 s on 16 vCPUs (AMD EPYC 9755).", "RPBE single points on 4 structures in our DFT code, with a search for lower electronic states (139 atoms): 283 s on 16 vCPUs (AMD EPYC 9755).", "HSE06-D3(BJ) single points on 4 structures in our DFT code, with a search for lower electronic states (139 atoms): 65 s on one H100.", "ωB97M-V single points on 4 structures in our DFT code, with a search for lower electronic states (139 atoms): 116 s on one H100."]}